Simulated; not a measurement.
{"formula": "Ba2Pt3O8", "space_group": "R-3m", "property": "elastic stiffness", "method": {"name": "r²SCAN, from the stresses under strains of about 1% with the atoms relaxed, at 0 K", "program": "dft", "known_error": "In our tests of r²SCAN on semiconductors and insulators without moments, the bulk modulus was typically 6% from the measured one (167 crystals), and the shear modulus 4%, mostly too high (57)."}, "notes": ["The constants are the independent ones, in Voigt's notation, with x along a and y in the plane of a and b.", "The first three moduli are a polycrystal's, as Hill's means of Reuss's and Voigt's bounds, and they give the sound speeds and the Debye temperature. The hydrostatic bulk modulus is a single crystal's, in the limit of zero pressure. The minimum conductivity is Cahill's estimate of what vibrations alone would carry in the same solid fully disordered, at high temperature, and isn't the crystal's.", "An elastically stable crystal can still have unstable vibrations.", "The values leave out spin–orbit coupling."], "caution": "The crystal's structure or ground state is in some doubt; see the notes after the results.", "structure": {"cell": {"a": 6.393, "c": 17.169}, "sites": [["Ba", "6c", 0, 0, 0.3576], ["Pt", "9d", 0.5, 0, 0.5], ["O", "6c", 0, 0, 0.112], ["O", "18h", 0.1458, 0.8542, 0.2274]], "relaxed_in": "r²SCAN", "starting_structure": "a calculated one, made by putting other elements into a structure from the Materials Project or the Crystallography Open Database and relaxing it with the learned potential PET-OMat"}, "values": {"bulk_modulus_GPa": 118, "shear_modulus_GPa": 32.9, "young_modulus_GPa": 90.3, "poisson_ratio": 0.37, "elastically_stable": true, "elastic_constants_GPa": {"C11": 200, "C12": 105, "C13": 82.9, "C33": 144, "C44": 22.2, "C14": -10.4}, "density_g_per_cm3": 8.1, "hydrostatic_bulk_modulus_GPa": 115, "bulk_modulus_bounds_GPa": [115, 121], "shear_modulus_bounds_GPa": [29.2, 36.6], "universal_anisotropy_index": 1.3, "bulk_over_shear_modulus": 3.59, "young_moduli_along_x_y_z_GPa": [121, 121, 98.7], "linear_compressibilities_along_x_y_z_per_TPa": [2.02, 2.02, 4.62], "longitudinal_sound_speed_km_per_s": 4.47, "transverse_sound_speed_km_per_s": 2.02, "mean_sound_speed_km_per_s": 2.27, "debye_temperature_K": 271, "minimum_lattice_thermal_conductivity_W_per_m_K": 0.76}, "ground_state": {"method": "r²SCAN", "program": "dft", "energy_above_hull_meV_per_atom": 60, "magnetic_order": "none"}, "notes_on_the_results": {"notes": ["The remaining notes are on the crystal's structure and ground state.", "Another structure of this formula, one from Alexandria in space group C2/m, lies 25 meV per atom below the crystal.", "In our tests on compounds of Rh, Ir, Pd, Pt or Au with oxygen or a halogen, so narrow a gap in r²SCAN was typically 45 to 65% narrower than HSE06's, which may itself be too wide."]}, "run_times": {"this_property": ["r²SCAN relaxation in a fixed cell for the elastic constants, 5 runs (13 atoms, 320 k-points): from 10 s (2 steps) to 46 s (4 steps) on 16 vCPUs (Intel Xeon), summing to 2.4 min."]}}